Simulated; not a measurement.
{"formula": "Mg2Pd", "space_group": "Fd-3m", "property": "Bader charges", "method": {"name": "r²SCAN, with Bader's analysis of the density", "program": "our DFT code", "known_error": "In our tests on over 100 crystals, our DFT code's and VASP's mean charges of an element differed by 0.01 e in the median, and by about 0.3 e at most, in perchlorates, where our DFT code's match a calculation with all the electrons."}, "notes": ["Sites are numbered by element in the order of the structure's list, and are given only where an element's atoms differ by 0.05 e or more.", "A Bader charge is not an oxidation state: in a salt it's usually smaller, and in an alloy it also counts how the atoms share the space.", "Our own script averages the atoms' charges, and gives any maximum of the density on a bond between two like atoms of a non-metal or metalloid to those atoms.", "Electrons between the atoms, as in an electride, count as an atom's unless the density has a maximum there."], "structure": {"origin_choice": 2, "cell": {"a": 12.027}, "sites": [["Mg", "16c", 0, 0, 0], ["Mg", "48f", 0.4307, 0.125, 0.125], ["Pd", "32e", 0.2164, 0.2164, 0.2164]], "relaxed_in": "r²SCAN", "starting_structure": "a calculated one from the Materials Project"}, "values": {"mean_charges_e": {"Mg": 1.46, "Pd": -2.91}, "charges_of_unlike_sites_e": {"Mg1": 1.54, "Mg2": 1.43}, "mean_basin_volumes_Å3": {"Mg": 7.5, "Pd": 39.5}}, "ground_state": {"method": "r²SCAN", "program": "our DFT code", "energy_above_hull_meV_per_atom": 0, "magnetic_order": "none"}, "run_times": {"this_property": ["Our DFT code, r²SCAN single point with Bader charges (24 atoms, 6×6×6 k-mesh): 37 s on 4 vCPUs (AMD EPYC)."]}}